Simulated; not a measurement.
{"formula": "Zr6CN3", "space_group": "R3", "property": "surface energy and work function", "of": {"face": "(0 0 0 1)", "terminations": ["N, with 3 Zr at 1.24 Å, N at 2.47 Å and C at 2.66 Å beneath it as cut", "N, with 3 Zr at 1.24 Å and C at 2.45 Å beneath it as cut"]}, "method": {"name": "r²SCAN on a slab", "program": "dft", "known_error": "In our r²SCAN tests, work functions were 0.2 eV too low on average and up to 0.7 (37 faces of 16 crystals), and five elements' mean surface energies within 21% of measurement; compounds' are untested."}, "notes": ["The surface stress is rough: in our test on one face of a metal, it went from 0.8 to 1.9 N/m with the mesh and the thickness.", "The cut parts a slightly buckled plane of atoms, and a face that ends in the whole plane can have very different values.", "The cut breaks 32.3 Zr–Zr (3.22 to 3.28 Å) and 21.5 Zr–N (2.31 to 2.33 Å) bonds per nm², for the two new faces together.", "The slab's two sides differ, so its energy and stress are their means, and any pair of numbers is in the order of the terminations.", "The slab is bare and stoichiometric. A learned potential (PET-OMat) chose its cut and starting positions, from which r²SCAN relaxed it, with its middle held. A reconstruction may have been missed, and no other thickness was tried."], "structure": {"cell": {"a": 5.675, "c": 15.818}, "sites": [["Zr", "9b", 0.0003, 0.674, 0], ["Zr", "9b", 0.0043, 0.3251, 0.4993], ["C", "3a", 0, 0, 0.0893], ["N", "3a", 0, 0, 0.4106], ["N", "3a", 0, 0, 0.588], ["N", "3a", 0, 0, 0.911]], "relaxed_in": "r²SCAN", "starting_structure": "a calculated one from the Alexandria database", "slab": {"atoms": 20, "thickness_A": 10.5, "surface_cell": {"a": 5.68, "b": 5.68, "gamma": 120.0}}}, "values": {"mean_surface_energy_J_per_m2": 2.46, "work_function_eV": [4.34, 4.21], "mean_tensile_surface_stress_averaged_over_directions_N_per_m": -1.6, "outer_atoms_move_out_from_slab_middle_A": [{"N": -0.44}, {"N": -0.41}]}, "ground_state": {"method": "r²SCAN", "program": "dft", "energy_above_hull_meV_per_atom": 86, "magnetic_order": "none"}, "run_times": {"this_property": ["The learned potential PET-OMat, first guess at the structure, which DFT may not use (10 atoms): 7 s on 4 vCPUs (AMD EPYC).", "The learned potential PET-OMat, screening and relaxations of candidate slabs, 3 runs (at most 96 atoms): from 54 s (1 face) to 3.0 min (14 faces) on 16 vCPUs (AMD EPYC), summing to 5.2 min.", "r²SCAN relaxation in a fixed cell (30 atoms, 42 k-points, cell with vacuum, 7 steps): 94 s on 16 vCPUs (AMD EPYC).", "r²SCAN single point (30 atoms, 90 k-points, cell with vacuum): 1.8 min on 16 vCPUs (Intel Xeon).", "r²SCAN single point (10 atoms, 1,440 k-points): 4 s on one H100 GPU.", "r²SCAN relaxation in a fixed cell, 2 runs (cell with vacuum): 17 s (20 atoms, 49 k-points, 5 steps) and 3.1 min (70 atoms, 21 k-points, 6 steps) on 16 vCPUs (AMD EPYC).", "r²SCAN single point, 4 runs: from 14 s (20 atoms, 100 k-points, cell with vacuum) to 3.5 min (70 atoms, 40 k-points, cell with vacuum) on 16 vCPUs (AMD EPYC), summing to 5.2 min.", "Together these used 4.6 vCPU-hours and 4 s of an H100.", "These runs were for 3 cuts of its faces together."]}}